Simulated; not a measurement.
{"formula": "Zr2TiNiPd3As4", "space_group": "Pm", "property": "Bader charges", "method": {"name": "r²SCAN, with Bader's analysis of the density", "program": "our DFT code", "known_error": "In our tests on over 100 crystals, our DFT code's and VASP's mean charges of an element differed by 0.01 e in the median, and by about 0.3 e at most, in perchlorates, where our DFT code's match a calculation with all the electrons."}, "notes": ["Sites are numbered by element in the order of the structure's list, and are given only where an element's atoms differ by 0.05 e or more.", "A Bader charge is not an oxidation state: in a salt it's usually smaller, and in an alloy it also counts how the atoms share the space.", "Our own script averages the atoms' charges, and gives any maximum of the density on a bond between two like atoms of a non-metal or metalloid to those atoms.", "Electrons between the atoms, as in an electride, count as an atom's unless the density has a maximum there."], "values": {"mean_charges_e": {"Zr": 1.66, "Ti": 1.49, "Ni": -0.1, "Pd": -0.49, "As": -0.81}, "charges_of_unlike_sites_e": {"Pd1": -0.33, "Pd2": -0.55, "Pd3": -0.6, "As1": -0.78, "As2": -0.62, "As3": -0.86, "As4": -0.97}, "mean_basin_volumes_Å3": {"Zr": 13.9, "Ti": 10.8, "Ni": 12.9, "Pd": 18.1, "As": 21.0}}, "structure": {"cell": {"a": 6.607, "b": 3.852, "c": 7.448, "beta": 90.15}, "sites": [["Zr", "1a", 0, 0, 0], ["Zr", "1a", 0.4923, 0, 0.1446], ["Ti", "1b", 0.5629, 0.5, 0.5217], ["Ni", "1a", 0.4086, 0, 0.7703], ["Pd", "1a", 0.9015, 0, 0.3906], ["Pd", "1b", 0.1907, 0.5, 0.2644], ["Pd", "1b", 0.6607, 0.5, 0.888], ["As", "1a", 0.2949, 0, 0.4731], ["As", "1a", 0.7852, 0, 0.699], ["As", "1b", 0.2729, 0.5, 0.9179], ["As", "1b", 0.7806, 0.5, 0.2099]], "relaxed_in": "r²SCAN", "starting_structure": "a calculated one from the Open Quantum Materials Database"}, "ground_state": {"method": "r²SCAN", "program": "our DFT code", "energy_above_hull_meV_per_atom": 36, "magnetic_order": "none"}, "run_times": {"this_property": ["Our DFT code, r²SCAN single point with Bader charges (11 atoms, 448 k-points): 28 s on 16 vCPUs (Intel Xeon)."]}}